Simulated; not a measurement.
{"formula": "CsCuHg2Cl8", "space_group": "P-1", "property": "orbital make-up of the electronic states", "method": {"name": "r²SCAN+rVV10, with Löwdin's projections of the states", "program": "our DFT code", "known_error": "In our tests on 61 crystals, our DFT code and VASP agreed within 0.05 eV on a centre and 1 point on a share nine times in ten, but another choice of orbitals often changes a share by 10 to 60% of itself, and typically moves a centre by 0.1 eV, or by 0.3 for an early metal's d and 0.7 for a metal's p."}, "notes": ["Our DFT code projects the states on free atoms' orbitals, made orthogonal by Löwdin's method, and our own script averages over energy, so counts and shares are approximate.", "A shell's centre is the mean energy of the middle 80% of its filled states, over all its element's atoms, and its marks are the means around their 10% and 90% points. Its count includes its share of the bonds, so a formally empty shell has one too.", "Energies are from the valence-band top, and states are counted down to −12 eV, or −17 for Cs 5p, Hg 5d and Cl 3p. A shell may have gaps between its marks, so its centre is a mean and needn't be a level. Weight in a distant band can pull a mark far out, and the centre too.", "The shares of the highest filled and the lowest empty state are means over any states that are degenerate with them. Those within 0.3 eV can differ, since a flatter band nearby can outweigh that state.", "The rest of the states lies in shells that aren't named, such as most elements' outer s, or in no orbital, as between the atoms. Most metals' empty p shells aren't projected on, so their neighbours' counts and shares take in part of that weight.", "The empty d shell of Cs isn't projected on, so the other atoms' shares take in part of that weight.", "These states are calculated without spin–orbit coupling, which would split Cs 5p and Hg 5d.", "The remaining notes are on the crystal's structure and ground state.", "r²SCAN binds monovalent Cu in halides too weakly against divalent Cu and the metal, by 0.3 to 0.5 eV for each Cu atom in our tests against measurement. So it makes the real CuCl, CuBr and CuI unstable, and halides with less Cu too stable."], "caution": "The crystal's structure or ground state is in some doubt; see the notes after the results.", "values": {"filled_shells": {"Cs 5p": {"electrons_per_atom": 6.0, "centre_eV": -6.29, "lower_mark_eV": -6.6, "upper_mark_eV": -5.8}, "Cu 3d": {"electrons_per_atom": 9.2, "centre_eV": -2.93, "lower_mark_eV": -4.3, "upper_mark_eV": -1.1}, "Hg 5d": {"electrons_per_atom": 9.9, "centre_eV": -5.72, "lower_mark_eV": -6.5, "upper_mark_eV": -4.3}, "Cl 3p": {"electrons_per_atom": 5.5, "centre_eV": -1.87, "lower_mark_eV": -4.3, "upper_mark_eV": -0.5}}, "shares_within_0.3_eV_of_the_valence_band_top_percent": {"Cl 3p": 98, "the rest": 1}, "shares_within_0.3_eV_of_the_conduction_band_bottom_percent": {"Cl 3p": 68, "Cu 3d": 29, "the rest": 3}, "shares_of_the_highest_filled_state_percent": {"Cl 3p": 98, "Hg 5d": 1, "the rest": 1}, "shares_of_the_lowest_empty_state_percent": {"Cl 3p": 67, "Cu 3d": 30, "the rest": 3}}, "structure": {"cell": {"a": 5.807, "b": 7.187, "c": 8.797, "alpha": 72.45, "beta": 79.89, "gamma": 94.74}, "sites": [["Cs", "1a", 0, 0, 0], ["Cu", "1b", 0, 0, 0.5], ["Hg", "2i", 0.306, 0.5309, 0.3263], ["Cl", "2i", 0.0793, 0.7687, 0.7013], ["Cl", "2i", 0.3204, 0.9786, 0.3415], ["Cl", "2i", 0.2114, 0.3413, 0.6028], ["Cl", "2i", 0.5622, 0.2926, 0.9466]], "relaxed_in": "r²SCAN+rVV10", "starting_structure": "a calculated one from the Alexandria database"}, "ground_state": {"method": "r²SCAN+rVV10", "program": "our DFT code", "energy_above_hull_meV_per_atom": 52, "magnetic_order": "none"}, "notes_on_the_results": {"notes": ["The highest energy at which Cs 5p holds most of the states is −6.10 eV, with no empty range between that and the next filled states.", "The remaining notes are on the crystal's structure and ground state.", "The crystal's relaxation moved far from the starting structure.", "The crystal's strongest bonds, judged by their lengths, formed layers before its relaxation, and now form a three-dimensional network.", "Started from a learned potential's guess instead, DFT relaxes the crystal into another form, with space group P-1 and 27.36 Å³ per atom, which is 18 meV per atom lower, and which the energy above the hull doesn't count.", "At its size, the gap in r²SCAN+rVV10 is typically 20 to 40% too narrow, by our tests, and can be under half the real one."]}, "run_times": {"this_property": ["Our DFT code, r²SCAN+rVV10 single point with density of states (12 atoms, 100 k-points, 560-point k-mesh for the density of states): 3.1 min on 16 vCPUs (Intel Xeon)."]}}